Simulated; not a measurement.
{"material": "HfSi on c-BN(110)", "family": "contacts to nitride semiconductors", "design": {"semiconductor": "c-BN", "face": "(110)", "contact": "HfSi"}, "name": "HfSi on c-BN(110)", "semiconductor": "c-BN", "semiconductor_face": "(110)", "contact": "HfSi", "contact_structure": "FeB type", "contact_space_group": "Pnma", "spin": "none, so any magnetic order is left out", "terminating_element": null, "segregated_element": null, "method": "Periodic cells of alternating semiconductor and contact, each with two interfaces and its own orientation of the contact, which takes the strain. The learned potential PET-MAD chose each cell's endings and arrangement. Our DFT code then relaxed all but the semiconductor's middle in r²SCAN (PAW, 480 eV). A barrier joins r²SCAN's Fermi level to the bulk's HSE06 band edges through the electrostatic potential in that middle, with spin–orbit coupling in the valence edge. It and the interface energy are means of the cell's two interfaces. The interface energy is against the bulk semiconductor and the strained contact, whose strain energy is the learned potential's, at the chemical potentials given, which are in the middle of any range that is left free, and against the pure element for any added atoms. That with no reservoir has each cell at the potentials that favour it least, of those that the two crystals allow. A relaxation has settled once its forces are under 0.12 eV/Å and the next step promises under 0.03 eV, or once they are under 0.35 eV/Å and two steps have gained under 0.03 eV.", "check_against_measurements": {"summary": "This method failed its comparison with measurements on such contacts. Against published electron barriers of 13 contacts on GaN and AlN, it was 1.16 eV off (root mean square), though studies of n-type and p-type layers differ by more than that among themselves. Within one study, the difference between two contacts was 1.00 eV off, which is worse than the 0.42 eV of predicting none. AlGaN₂, BN, most compounds and interface energies are unchecked. That comparison came before the search was made to favour stoichiometric faces, and a rerun of most of its cases was still worse than predicting none. The calculated gaps of GaN and AlN are 3.15 and 5.61 eV, against a measured 3.43 (Liu et al., MRS Proceedings) and 6.02 (Physical Review B 82, 075208, 2010). So these values are this method's, and aren't known to be a real contact's.", "properties": {}}, "notes": ["with one cell, the barrier is that of the arrangement found, and another search could give a different one", "every interface is clean and at 0 K; the search lets the outer 3 to 4 Å of each crystal mix, which for a reactive metal can take up most or all of the contact, as that may be only 11 Å thick", "the search is short and can miss the lowest arrangement, and the barriers have no image lowering or band bending", "the k-mesh is shifted to leave out the zone's centre, so states at a band's very edge aren't sampled; a negative barrier means that the Fermi level lies in the band, and its size is rough", "VASP supplied the band edges' small steps from the k-mesh to the true extrema, and the spin–orbit shift", "in choosing the cells, any more or less N than a stoichiometric face has was priced at whichever end of the semiconductor's range of chemical potentials favours it least"], "electron_barrier_eV": 3.54, "hole_barrier_eV": 2.24, "hse06_band_gap_eV": 5.78, "interface_energy_J_per_m2": 2.47, "interface_energy_with_no_reservoir_J_per_m2": 3.79, "values_are": "means over the cells", "cells_without_a_result": 0, "barrier_standard_error_eV": 0.49, "barrier_standard_error_is": "from the difference between a cell's two interfaces", "chemical_potentials_against_the_elements_eV": {"B": -1.32, "N": -1.32, "Hf": -0.86, "Si": -0.86}, "cells": [{"contact_face": "(100)", "contact_strains_percent": [-2.2, -4.2], "area_angstrom2": 36.9, "formula": "B58Hf16N60Si12", "electron_barrier_eV": 3.54, "hole_barrier_eV": 2.24, "interface_energy_J_per_m2": 2.47, "rough_electron_barriers_at_the_semiconductors_upper_and_lower_faces_from_the_field_in_its_middle_eV": [3.05, 4.03], "k_mesh": [4, 4, 1], "largest_force_eV_per_angstrom": 0.236, "relaxation_settled": true, "thickest_mixed_layer_angstrom": 0.0, "contact_atoms": 28, "contact_atoms_over_3.6_angstrom_from_the_semiconductors": 16, "structure_from_the_learned_potential": {"lattice_angstrom": [[5.11, 3.613, 0.0], [-5.11, 3.613, 0.0], [-0.051, 1.013, 31.988]], "species": ["Si", "Si", "Si", "Si", "Hf", "Hf", "Hf", "Hf", "N", "N", "N", "N", "B", "B", "B", "B", "N", "B", "B", "N", "N", "N", "B", "B", "N", "N", "N", "N", "B", "B", "B", "B", "B", "B", "N", "N", "N", "N", "N", "N", "N", "N", "B", "B", "B", "B", "N", "N", "N", "N", "B", "B", "B", "B", "N", "N", "N", "N", "B", "B", "B", "B", "N", "N", "N", "N", "B", "B", "B", "B", "N", "N", "N", "N", "B", "B", "B", "B", "N", "N", "N", "N", "B", "B", "B", "B", "N", "B", "N", "B", "N", "N", "B", "B", "N", "N", "N", "N", "B", "B", "B", "B", "N", "B", "B", "B", "B", "N", "N", "N", "B", "B", "N", "N", "N", "N", "B", "B", "B", "B", "B", "B", "N", "N", "N", "N", "Hf", "Hf", "Hf", "Hf", "Si", "Si", "Si", "Si", "Hf", "Hf", "Hf", "Hf", "Si", "Si", "Si", "Si", "Hf", "Hf", "Hf", "Hf"], "cartesian_positions_angstrom": [[1.247, 3.165, -11.84], [-3.863, 3.165, -11.84], [2.671, 4.967, -11.312], [-2.439, 4.967, -11.312], [0.009, 1.348, -10.253], [0.01, 4.961, -10.253], [2.58, 3.117, -9.103], [-2.528, 3.119, -9.104], [1.217, 4.604, -8.372], [1.214, 0.987, -8.371], [-1.224, 1.002, -8.355], [-1.218, 4.616, -8.355], [-0.005, 3.762, -8.166], [-0.01, 0.15, -8.169], [1.287, 5.417, -7.019], [-1.287, 1.809, -7.01], [-0.001, 6.351, -7.014], [1.284, 1.808, -7.023], [-1.286, 5.422, -7.01], [-0.005, 2.735, -7.014], [2.555, 2.656, -6.986], [-2.556, 2.658, -6.99], [2.557, 3.6, -5.758], [-2.559, 3.604, -5.763], [1.271, 4.505, -5.746], [-1.269, 0.894, -5.743], [-1.272, 4.505, -5.744], [1.268, 0.901, -5.747], [0.002, 3.615, -5.721], [0.003, 0.007, -5.72], [-1.276, 1.806, -4.466], [1.283, 1.806, -4.467], [-1.275, 5.416, -4.467], [1.282, 5.419, -4.468], [2.559, 2.704, -4.464], [-2.552, 2.708, -4.468], [0.003, 2.704, -4.466], [0.001, 6.32, -4.468], [1.278, 4.517, -3.194], [-1.278, 4.517, -3.194], [-1.278, 0.903, -3.194], [1.278, 0.903, -3.194], [-2.555, 3.613, -3.194], [0.0, 0.0, -3.194], [0.0, 3.613, -3.194], [2.555, 3.613, -3.194], [-2.555, 2.71, -1.916], [0.0, 6.323, -1.916], [0.0, 2.71, -1.916], [2.555, 2.71, -1.916], [-1.278, 5.42, -1.916], [1.278, 1.807, -1.916], [1.278, 5.42, -1.916], [-1.278, 1.807, -1.916], [-1.278, 4.517, -0.639], [1.278, 0.903, -0.639], [1.278, 4.517, -0.639], [-1.278, 0.903, -0.639], [-5.11, 3.613, -0.639], [2.555, 3.613, -0.639], [-2.555, 3.613, -0.639], [0.0, 3.613, -0.639], [0.0, 6.323, 0.639], [2.555, 2.71, 0.639], [-2.555, 2.71, 0.639], [0.0, 2.71, 0.639], [1.278, 1.807, 0.639], [-1.278, 1.807, 0.639], [-1.278, 5.42, 0.639], [1.278, 5.42, 0.639], [1.278, 0.903, 1.916], [-1.278, 0.903, 1.916], [-1.278, 4.517, 1.916], [1.278, 4.517, 1.916], [2.555, 3.613, 1.916], [0.0, 3.613, 1.916], [-5.11, 3.613, 1.916], [-2.555, 3.613, 1.916], [2.555, 2.71, 3.194], [0.0, 2.71, 3.194], [0.0, 6.323, 3.194], [-2.555, 2.71, 3.194], [-1.278, 1.807, 3.194], [1.278, 5.42, 3.194], [1.278, 1.807, 3.194], [-1.278, 5.42, 3.194], [-1.278, 4.513, 4.471], [2.55, 3.61, 4.466], [1.276, 4.515, 4.466], [0.0, 3.612, 4.468], [1.278, 0.898, 4.465], [-1.284, 0.896, 4.469], [-2.553, 3.611, 4.469], [-0.001, 0.003, 4.463], [2.562, 2.7, 5.741], [-2.55, 2.694, 5.738], [0.009, 2.698, 5.74], [0.006, 6.325, 5.739], [1.278, 5.413, 5.738], [-1.265, 5.416, 5.745], [1.286, 1.796, 5.735], [-1.268, 1.798, 5.743], [1.275, 4.512, 7.019], [2.555, 3.603, 7.012], [-0.003, -0.004, 7.011], [-2.547, 3.606, 7.002], [-0.001, 3.602, 7.008], [-1.273, 4.506, 7.02], [1.281, 0.896, 7.013], [-1.283, 0.896, 7.026], [1.28, 5.404, 8.273], [1.28, 1.784, 8.271], [-0.005, 6.296, 8.3], [2.555, 2.685, 8.302], [-2.556, 2.691, 8.294], [-0.0, 2.68, 8.298], [-1.283, 1.812, 8.315], [-1.282, 5.417, 8.312], [-0.035, 0.071, 9.519], [2.574, 3.678, 9.531], [-0.032, 3.684, 9.517], [-2.533, 3.682, 9.528], [1.271, 4.49, 9.55], [1.269, 0.875, 9.552], [-1.28, 4.494, 9.559], [-1.285, 0.879, 9.556], [1.254, 5.99, 11.144], [1.253, 2.376, 11.144], [3.844, 4.089, 11.78], [-1.266, 4.089, 11.781], [-3.929, 4.177, 13.048], [1.181, 4.177, 13.048], [-2.435, 2.357, 13.529], [2.675, 2.357, 13.529], [-0.006, 5.98, 14.567], [-0.006, 2.367, 14.567], [2.551, 4.175, 15.576], [-2.559, 4.175, 15.576], [0.084, 4.176, 16.555], [0.084, 0.562, 16.555], [-1.339, 2.369, 17.143], [-1.339, 5.983, 17.143], [1.305, 5.984, 18.128], [1.305, 2.371, 18.128], [3.871, 4.179, 19.125], [-1.239, 4.179, 19.125]]}, "structure_relaxed_in_r2scan": {"lattice_angstrom": [[5.11, 3.613, 0.0], [-5.11, 3.613, 0.0], [-0.049, 1.013, 31.928]], "species": ["Si", "Si", "Si", "Si", "Hf", "Hf", "Hf", "Hf", "N", "N", "N", "N", "B", "B", "B", "B", "N", "B", "B", "N", "N", "N", "B", "B", "N", "N", "N", "N", "B", "B", "B", "B", "B", "B", "N", "N", "N", "N", "N", "N", "N", "N", "B", "B", "B", "B", "N", "N", "N", "N", "B", "B", "B", "B", "N", "N", "N", "N", "B", "B", "B", "B", "N", "N", "N", "N", "B", "B", "B", "B", "N", "N", "N", "N", "B", "B", "B", "B", "N", "N", "N", "N", "B", "B", "B", "B", "N", "B", "N", "B", "N", "N", "B", "B", "N", "N", "N", "N", "B", "B", "B", "B", "N", "B", "B", "B", "B", "N", "N", "N", "B", "B", "N", "N", "N", "N", "B", "B", "B", "B", "B", "B", "N", "N", "N", "N", "Hf", "Hf", "Hf", "Hf", "Si", "Si", "Si", "Si", "Hf", "Hf", "Hf", "Hf", "Si", "Si", "Si", "Si", "Hf", "Hf", "Hf", "Hf"], "cartesian_positions_angstrom": [[1.205, 3.177, -11.853], [-3.905, 3.177, -11.853], [2.646, 4.991, -11.315], [-2.464, 4.992, -11.315], [0.001, 1.365, -10.252], [0.001, 4.977, -10.252], [2.556, 3.111, -9.038], [-2.554, 3.112, -9.038], [1.228, 4.63, -8.354], [1.228, 1.016, -8.352], [-1.228, 1.017, -8.357], [-1.227, 4.629, -8.358], [0.001, 3.737, -8.222], [0.0, 0.125, -8.222], [1.284, 5.431, -7.02], [-1.282, 1.821, -7.018], [0.005, 6.361, -7.024], [1.284, 1.82, -7.018], [-1.276, 5.437, -7.02], [-0.0, 2.745, -7.024], [2.559, 2.664, -6.966], [-2.555, 2.664, -6.968], [2.556, 3.614, -5.76], [-2.552, 3.613, -5.762], [1.273, 4.514, -5.748], [-1.272, 0.902, -5.745], [-1.272, 4.517, -5.749], [1.273, 0.898, -5.747], [-0.0, 3.631, -5.735], [-0.0, 0.016, -5.732], [-1.281, 1.812, -4.471], [1.279, 1.809, -4.473], [-1.276, 5.422, -4.472], [1.281, 5.419, -4.473], [2.557, 2.711, -4.463], [-2.558, 2.714, -4.463], [0.0, 2.71, -4.47], [0.004, 6.322, -4.467], [1.278, 4.517, -3.194], [-1.278, 4.517, -3.194], [-1.278, 0.903, -3.194], [1.278, 0.903, -3.194], [-2.555, 3.613, -3.194], [0.0, 0.0, -3.194], [0.0, 3.613, -3.194], [2.555, 3.613, -3.194], [-2.555, 2.71, -1.916], [0.0, 6.323, -1.916], [0.0, 2.71, -1.916], [2.555, 2.71, -1.916], [-1.278, 5.42, -1.916], [1.278, 1.807, -1.916], [1.278, 5.42, -1.916], [-1.278, 1.807, -1.916], [-1.278, 4.517, -0.639], [1.278, 0.903, -0.639], [1.278, 4.517, -0.639], [-1.278, 0.903, -0.639], [-5.11, 3.613, -0.639], [2.555, 3.613, -0.639], [-2.555, 3.613, -0.639], [0.0, 3.613, -0.639], [0.0, 6.323, 0.639], [2.555, 2.71, 0.639], [-2.555, 2.71, 0.639], [0.0, 2.71, 0.639], [1.278, 1.807, 0.639], [-1.278, 1.807, 0.639], [-1.278, 5.42, 0.639], [1.278, 5.42, 0.639], [1.278, 0.903, 1.916], [-1.278, 0.903, 1.916], [-1.278, 4.517, 1.916], [1.278, 4.517, 1.916], [2.555, 3.613, 1.916], [0.0, 3.613, 1.916], [-5.11, 3.613, 1.916], [-2.555, 3.613, 1.916], [2.555, 2.71, 3.194], [0.0, 2.71, 3.194], [0.0, 6.323, 3.194], [-2.555, 2.71, 3.194], [-1.278, 1.807, 3.194], [1.278, 5.42, 3.194], [1.278, 1.807, 3.194], [-1.278, 5.42, 3.194], [-1.272, 4.518, 4.476], [2.556, 3.611, 4.468], [1.279, 4.515, 4.469], [0.002, 3.611, 4.467], [1.277, 0.9, 4.467], [-1.278, 0.902, 4.473], [-2.55, 3.616, 4.464], [-0.001, -0.002, 4.467], [2.553, 2.708, 5.752], [-2.554, 2.713, 5.746], [-0.001, 2.708, 5.75], [0.005, 6.319, 5.748], [1.282, 5.416, 5.74], [-1.277, 5.423, 5.749], [1.276, 1.804, 5.736], [-1.28, 1.807, 5.746], [1.273, 4.508, 7.011], [2.559, 3.616, 7.022], [-0.004, -0.002, 7.02], [-2.551, 3.616, 7.02], [-0.008, 3.611, 7.022], [-1.278, 4.516, 7.027], [1.276, 0.898, 7.008], [-1.276, 0.9, 7.026], [1.279, 5.413, 8.271], [1.276, 1.796, 8.272], [-0.002, 6.307, 8.313], [2.552, 2.696, 8.314], [-2.553, 2.699, 8.314], [-0.003, 2.692, 8.312], [-1.28, 1.817, 8.327], [-1.28, 5.434, 8.326], [-0.038, 0.08, 9.531], [2.591, 3.696, 9.532], [-0.04, 3.691, 9.53], [-2.515, 3.697, 9.532], [1.274, 4.482, 9.528], [1.278, 0.867, 9.53], [-1.276, 4.517, 9.572], [-1.278, 0.9, 9.572], [1.275, 6.0, 11.087], [1.275, 2.386, 11.087], [3.854, 4.156, 11.818], [-1.256, 4.156, 11.819], [-3.934, 4.198, 13.016], [1.176, 4.198, 13.016], [-2.444, 2.374, 13.525], [2.666, 2.374, 13.525], [-0.008, 5.998, 14.519], [-0.008, 2.385, 14.519], [2.528, 4.186, 15.587], [-2.582, 4.186, 15.587], [0.061, 4.191, 16.49], [0.061, 0.578, 16.49], [-1.366, 2.389, 17.112], [-1.366, 6.002, 17.112], [1.287, 5.996, 18.024], [1.287, 2.383, 18.024], [3.835, 4.201, 19.061], [-1.275, 4.201, 19.061]]}}], "notes_on_the_results": {"notes": ["the search could add or remove atoms at the chemical potentials given, as if from a reservoir, and the interface energy includes what that gained; had the two crystals been their only source, with pure elements left over, the same cells would give 3.79 J/m², or less if those elements reacted in turn"]}, "run_times": ["structure search with the learned potential PET-MAD, 3 runs (146 to 217 atoms): 886 to 1,661 s each on 16 vCPUs (AMD EPYC, Intel Xeon).", "r²SCAN relaxation in our DFT code (146 atoms): 233 s on 16 vCPUs (Intel Xeon).", "r²SCAN single point in our DFT code (146 atoms): 377 s on 16 vCPUs (Intel Xeon)."]}